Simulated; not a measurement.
{"formula": "MoSeS", "space_group": "R3m", "property": "doping limits", "method": {"name": "r²SCAN+rVV10 supercells of the charged native defects, at one k-point, corrected for their size, and set against HSE06's band edges", "program": "VASP 6.6.1, with our DFT code for the band edges and the permittivity, and pydefect 0.10.1 for the correction", "known_error": "Where two crystals' limits differed by 0.75 eV or more, the one with the lower value had reached the higher measured carrier density in 26 of 26 p-type pairs, mostly against three oxides, and 36 of 47 n-type ones, and in wide gaps the limits can be too hopeful by 0.7 eV or more."}, "notes": ["The limits are from vacancies of Mo, Se and S; interstitial Mo, Se and S; the antisites S on Mo, Se on Mo, Mo on S and Mo on Se. Net charges are in brackets, with any spin. With its electrons paired, each is taken at its usual charges, or, if it has none, at growing charges of both signs, up to one that is too great for it, and beyond 4 only as far as its ions' full charges lead. Unpaired electrons are tried where one of those states has a level for them. A listed state needn't be the defect's stable one anywhere in the gap, and at a high charge may include carriers that the host traps beside it. The supercell has 48 atoms, and its images lie 9.8 Å apart. There, at one mean-value k-point, away from Γ, VASP relaxed 106 defect structures with PBEsol, and then, with r²SCAN+rVV10, each defect's best at each charge that it held. A relaxation stops, often at its first step in the second functional, once it is predicted to gain under 4 meV more in the first or 8 meV in the second, and that gain is counted. One that runs out of steps may have up to 50 meV left. The size correction (after Kumagai and Oba) uses a static permittivity of 6.6 to 16.0 by axis.", "A limit is the Fermi level at which the first of these native defects costs nothing, and says nothing of whether a dopant dissolves or is shallow."], "caution": "The crystal's structure or ground state is in some doubt; see the notes after the results.", "structure": {"cell": {"a": 3.241, "c": 19.07}, "sites": [["Mo", "3a", 0, 0, 0], ["Se", "3a", 0, 0, 0.2447], ["S", "3a", 0, 0, 0.4131]], "relaxed_in": "r²SCAN+rVV10", "starting_structure": "a calculated one from the Open Quantum Materials Database"}, "values": {"host_band_gap_eV": 1.38, "p_type_limit_above_valence_band_eV": -1.41, "n_type_limit_below_conduction_band_eV": -0.73, "growth_for_these_limits": "the best for each doping"}, "ground_state": {"method": "r²SCAN+rVV10", "program": "our DFT code", "energy_above_hull_meV_per_atom": 7, "magnetic_order": "none"}, "notes_on_the_results": {"notes": ["Aligned by the mean electrostatic potential, HSE06's valence-band top lies 0.24 eV below r²SCAN+rVV10's, and its conduction-band bottom 0.19 eV above r²SCAN+rVV10's, whose gap is 0.94 eV with the supercell's settings. The chemical potentials are bounded by the crystal's competing phases, calculated in our DFT code with r²SCAN+rVV10 at 0 K. Any lower form of its own formula is ignored. These energies put the crystal 7 meV per atom above its competing phases of other formulas, which is within the functional's error, so it is taken as level with them, which narrows the chemical potentials' range or fixes them.", "p-type limit: −1.41 eV, counted from the valence-band top into the gap, and so inside the band. Only with the Fermi level there would interstitial Mo (4+, spin 1) cost nothing. This is with chemical potentials, counted from the elements at 0 K, of −2.27 eV for Mo, 0.00 eV for Se and −0.35 eV for S, in equilibrium with elemental Se, solid MoS₂ from the Materials Project and solid Mo₃Se₄S₂ from our own calculations.", "In that growth, with the Fermi level at the valence-band top, the formation energies, in the order in which the donors would pin it, are 5.66 eV for interstitial Mo (4+, spin 1), 4.63 eV for interstitial Mo (3+, spin 3/2), 4.19 eV for the S vacancy (2+), 4.54 eV for Se on Mo (2+), 4.60 eV for interstitial Mo (2+, spin 1), 4.89 eV for S on Mo (2+), 6.65 eV for Mo on Se (2+), 3.38 eV for the S vacancy (+, spin 1/2), 3.54 eV for Se on Mo (+, spin 1/2), 7.21 eV for Mo on S (2+), 4.14 eV for S on Mo (+, spin 1/2), 4.94 eV for interstitial Mo (+, spin 1/2), 6.32 eV for Mo on Se (+, spin 1/2) and 6.88 eV for Mo on S (+, spin 1/2). Where a defect costs more at a greater charge, by these energies it never takes that charge with the Fermi level in the gap. Interstitial Mo (4+, spin 1) has 3 S at 2.41 Å and 3 Se at 2.56 Å.", "n-type limit: −0.73 eV, counted from the conduction-band bottom into the gap, and so inside the band. Only with the Fermi level there would the Se vacancy (3−, spin 1/2) and the Mo vacancy (5−, spin 1/2) cost nothing. This is with chemical potentials, counted from the elements at 0 K, of −1.80 eV for Mo, −0.24 eV for Se and −0.59 eV for S, in equilibrium with solid MoS₂ from the Materials Project and solid Mo₃Se₄S₂ from our own calculations. The limit depends on how stable solid Mo₃Se₄S₂ really is, for which only a predicted structure was used.", "In that growth, with the Fermi level at the conduction-band bottom, the formation energies, in the order in which the acceptors would pin it, are 2.19 eV for the Se vacancy (3−, spin 1/2), 3.65 eV for the Mo vacancy (5−, spin 1/2), 3.05 eV for the Mo vacancy (4−), 1.67 eV for the Se vacancy (2−, spin 1), 2.86 eV for the Mo vacancy (3−, spin 1/2), 2.12 eV for the S vacancy (2−, spin 1), 4.40 eV for Se on Mo (4−), 3.44 eV for Se on Mo (3−, spin 1/2), 4.80 eV for S on Mo (4−), 3.80 eV for S on Mo (3−, spin 1/2), 3.10 eV for Se on Mo (2−), 3.47 eV for S on Mo (2−), 1.81 eV for the Se vacancy (−, spin 1/2), 7.96 eV for Mo on S (4−), 4.31 eV for interstitial S (2−), 2.18 eV for the S vacancy (−, spin 1/2), 6.72 eV for Mo on S (3−, spin 1/2), 4.57 eV for interstitial Se (2−), 5.82 eV for Mo on S (2−, spin 2), 6.49 eV for Mo on Se (2−), 3.37 eV for Se on Mo (−, spin 1/2), 3.69 eV for S on Mo (−, spin 1/2), 4.69 eV for interstitial Se (−, spin 1/2), 5.08 eV for Mo on Se (−, spin 3/2) and 5.46 eV for Mo on S (−, spin 3/2). Where a defect costs more at a greater charge, by these energies it never takes that charge with the Fermi level in the gap. Around the Se vacancy (3−, spin 1/2), its 3 nearest Mo (at first 2.52 Å away) move about 0.05 Å outwards.", "The Se vacancy (2+), the Se vacancy (+), interstitial Mo (5+), S on Mo (4+), S on Mo (3+), Se on Mo (4+), Se on Mo (3+), Mo on S (4+), Mo on S (3+), Mo on Se (4+) and Mo on Se (3+) are left out, since each doesn't hold that charge here, and takes electrons from the valence band or from distant atoms. The S vacancy (3−), interstitial S (−), S on Mo (6−), S on Mo (5−), Se on Mo (6−), Se on Mo (5−), Mo on Se (4−) and Mo on Se (3−) are left out, since each doesn't hold that charge here, and gives electrons to the conduction band or to distant atoms. Whether a defect holds a charge was tested only in PBEsol or r²SCAN, so a state that is left out might be held with the Fermi level between r²SCAN's band edge and HSE06's. Both limits lie beyond r²SCAN's own band edges, so such a state could pin the Fermi level sooner. A hole or an electron in a wide orbital that is made of a band's own states is taken to move with that band's edge from r²SCAN to HSE06. The formation energies above include that change, which is 0.49 eV for the S vacancy (2+), 0.24 eV for the S vacancy (+, spin 1/2), 0.49 eV for S on Mo (2+), 0.24 eV for S on Mo (+, spin 1/2), 0.49 eV for Se on Mo (2+), 0.38 eV for S on Mo (4−), 0.38 eV for Se on Mo (4−), 0.19 eV for Mo on S (2−, spin 2), 0.76 eV for Mo on S (4−), 0.38 eV for Mo on S (3−, spin 1/2) and 0.38 eV for Mo on Se (2−). Far inside a band, a charge state that wasn't calculated can form first. So may one that the defect doesn't hold at the band's edge. Such a limit can therefore be too hopeful, by up to about 1 eV.", "The remaining notes are on the crystal's structure and ground state.", "At its size, the gap in r²SCAN+rVV10 is typically 20 to 40% too narrow, by our tests, and can be under half the real one."]}, "run_times": {"this_property": ["Our DFT code, r²SCAN single point, 2 runs (3 atoms): 3 s (196 k-points) and 4 s (722 k-points) on 4 vCPUs (AMD EPYC).", "Our DFT code, r²SCAN single point with band energies, 3 runs (3 atoms): from 4 s (196 k-points, bands at 37 k-points) to 6 s (432 k-points, bands at 4 k-points) on 4 vCPUs (AMD EPYC), summing to 16 s.", "Our DFT code, HSE06 single point with band energies (3 atoms, 432 k-points, bands at 3 k-points): 39 s on 16 vCPUs (AMD EPYC).", "Our DFT code, r²SCAN DFPT Γ-point phonons, permittivity and Born charges with their ground state (3 atoms, 338 k-points, further k-points of its own for the field's response): 28 s on 4 vCPUs (AMD EPYC).", "pydefect, finite-size charge corrections, 165 runs: 1 to 4 s each on 4 vCPUs (AMD EPYC), summing to 6.5 min.", "Its runs, timed or not, include those on the perfect crystal, and any on an element, but not those behind its hull of competing phases."]}}